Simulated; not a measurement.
{"formula": "K3MnH5", "space_group": "I4/mcm", "property": "relaxed structure and formation energy", "method": {"name": "r²SCAN", "program": "dft", "known_error": "On compounds other than oxides and halides in our tests, it missed measured formation enthalpies by 0.06 eV per atom and volumes by 1.6% on average. Its competing phases and elements may have used one too. Put on one zero, their energies agreed within 0.13 meV per atom in nine of ten, but about one magnetic run in fifty ended in another state."}, "notes": ["A learned potential took the relaxation's first steps, and DFT finished it. No distortion of lower symmetry was looked for, except any that an order of spins or orbitals brings, so the crystal may be unstable against one.", "The hull is built from a list of measured and predicted phases of these elements, in the same method. Most of those were relaxed by a learned potential and then loosely by DFT, which in a few left the potential's cell as it was.", "In our tests the cohesive energies of 22 transition metals missed by 0.4 eV per atom on average, and a compound carries its elements' errors in proportion.", "The formation energy leaves out zero-point energy, which matters with so much hydrogen.", "A label such as K1 counts that element's sites, in the structure's order.", "The formation energy is relative to bcc K, antiferromagnetic δ-Mn (lower in r²SCAN than its usual form) and H₂ molecules.", "Our list of phases has no other structure of this formula, so none was compared.", "r²SCAN can choose the wrong magnetic order, or give one to a crystal that really has none."], "caution": "Some of these results are doubtful; see the notes after them.", "values": {"formation_energy_eV_per_atom": -0.242, "energy_above_hull_meV_per_atom": 0, "cohesive_energy_eV_per_atom": 2.18, "band_gap_eV": 3.0, "gap_is_direct": false, "least_direct_gap_eV": 3.02, "density_g_per_cm3": 1.79, "volume_Å3_per_atom": 18.3, "magnetic_order": "antiferromagnetic", "kind_of_order_is_decided_in_this_method": true, "net_moment_μB_per_formula_unit": 0.0, "dimensions_of_bonding": 3, "is_polar": false, "nearest_neighbours_Å": {"Mn–H": 1.76, "K–H": 2.71}, "neighbours": {"K1": "10 H (2 at 2.90 and 8 at 3.15 Å)", "K2": "8 H (2 at 2.71, 2 at 2.76 and 4 at 3.00 Å)", "Mn": "4 H at 1.76 Å [MnH₄ tetrahedron, angles 104 to 112°]", "H1": "6 K (4 at 2.76 and 2 at 2.90 Å)", "H2": "1 Mn at 1.76 Å and 5 K (1 at 2.71, 2 at 3.00 and 2 at 3.15 Å)"}, "shortest_distances_of_other_pairs_Å": {"K–Mn": 3.49, "K–K": 3.88}, "lowest_mixture_of_other_formulas": [{"formula": "K2MnH6", "space_group": "Fm-3m", "share_of_atoms": 0.5, "formation_energy_eV_per_atom": -0.215, "structure_is_from": "Alexandria"}, {"formula": "KH", "space_group": "Fm-3m", "share_of_atoms": 0.444, "formation_energy_eV_per_atom": -0.292, "structure_is_from": "the Materials Project"}, {"formula": "Mn", "share_of_atoms": 0.056}], "energy_above_that_mixture_meV_per_atom": -5}, "structure": {"cell": {"a": 7.532, "c": 11.615}, "sites": [["K", "4a", 0, 0, 0.25], ["K", "8h", 0.182, 0.682, 0], ["Mn", "4b", 0, 0.5, 0.25], ["H", "4c", 0, 0, 0], ["H", "16l", 0.1297, 0.6297, 0.3434]], "relaxed_in": "r²SCAN", "before_relaxation": {"source": "a calculated one from the Materials Project", "space_group": "I4/mcm", "cell": {"a": 7.658, "c": 11.623}, "sites": [["K", "4a", 0, 0, 0.25], ["K", "8h", 0.1863, 0.6863, 0], ["Mn", "4b", 0, 0.5, 0.25], ["H", "4c", 0, 0, 0], ["H", "16l", 0.1275, 0.6275, 0.3422]]}}, "notes_on_the_results": {"notes": ["The relaxed crystal is itself among the listed phases, one from the Materials Project, and the Materials Project or the COD lists a sample in its space group.", "The band gap is indirect, from the zone-boundary point k = (0.5, 0.5, 0) to Γ. The least direct gap lies at a point near k = (0.09, 0.03, 0). Here k is in the reciprocal axes of the conventional cell.", "Without a U, the gap in r²SCAN of a compound with moments on an open d shell can be several times too narrow."]}, "run_times": {"relaxation_and_ground_state": ["r²SCAN single point, 8 runs (spin-polarised): from 7 s (18 atoms, 16 k-points, light settings) to 13 s (36 atoms, 8 k-points, light settings) on 4 vCPUs (AMD EPYC), summing to 81 s.", "r²SCAN single point, 3 runs (spin-polarised): from 8 s to 11 s (both of those: 18 atoms, 5×5×5 k-mesh) on 16 vCPUs (AMD EPYC), summing to 28 s.", "r²SCAN relaxation (18 atoms, 3×3×3 k-mesh, spin-polarised, 5 steps): 8 s on 16 vCPUs (AMD EPYC).", "r²SCAN single point with band energies, 3 runs (18 atoms, 5×5×5 k-mesh, spin-polarised): from 14 s (bands at 17 k-points) to 16 s (bands at 24 k-points) on 16 vCPUs (AMD EPYC), summing to 45 s.", "Together these used 27 vCPU-minutes."]}}